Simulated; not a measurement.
{"material": "TiB on BP(110)", "family": "metallic compounds on III–V and II–VI semiconductors", "design": {"semiconductor": "BP", "face": "(110)", "contact": "TiB"}, "name": "TiB on BP(110)", "semiconductor": "BP", "semiconductor_face": "(110)", "contact": "TiB", "contact_structure": "relaxed from COD 9008946", "contact_space_group": "Pnma", "spin": "none, so any magnetic order is left out", "terminating_element": null, "segregated_element": null, "method": "Periodic cells of alternating semiconductor and contact, each with two interfaces and its own orientation of the contact, which takes the strain. The learned potential PET-MAD chose each cell's endings and arrangement. Our DFT code then relaxed all but the semiconductor's middle in r²SCAN (PAW, 480 eV). A barrier joins r²SCAN's Fermi level to the bulk's HSE06 band edges through the electrostatic potential in that middle, with spin–orbit coupling in the valence edge. It and the interface energy are means of the cell's two interfaces. The interface energy is against the bulk semiconductor and the strained contact, whose strain energy is the learned potential's, at the chemical potentials given, which are in the middle of any range that is left free, and against the pure element for any added atoms. That with no reservoir has each cell at the potentials that favour it least, of those that the two crystals allow. A relaxation has settled once its forces are under 0.12 eV/Å and the next step promises under 0.03 eV, or once they are under 0.35 eV/Å and two steps have gained under 0.03 eV.", "check_against_measurements": {"summary": "This method failed its comparison with measurements on such contacts. Against 47 published barriers of cleanly laid contacts on III–V crystals, nearly all pure metals and two on an antimony-covered face, it was 0.30 eV off (root mean square), and 0.19 eV too low on average. The difference between two contacts on one crystal was 0.22 eV off, which is worse than the 0.17 eV of predicting none, though the difference between two semiconductors under one metal did beat that. These compounds, the ordered alloys and interface energies are unchecked. So these values are this method's, and aren't known to be a real contact's.", "properties": {}}, "notes": ["with one cell, the barrier is that of the arrangement found, and another search could give a different one", "every interface is clean and at 0 K; the search lets the outer 3 to 4 Å of each crystal mix, which for a reactive metal can take up most or all of the contact, as that may be only 11 Å thick", "the search is short and can miss the lowest arrangement, and the barriers have no image lowering or band bending", "the k-mesh is shifted to leave out the zone's centre, so states at a band's very edge aren't sampled; a negative barrier means that the Fermi level lies in the band, and its size is rough", "VASP supplied the band edges' small steps from the k-mesh to the true extrema, and the spin–orbit shift"], "electron_barrier_eV": 1.34, "hole_barrier_eV": 0.6, "hse06_band_gap_eV": 1.95, "interface_energy_J_per_m2": 0.64, "interface_energy_with_no_reservoir_J_per_m2": 1.71, "values_are": "means over the cells", "cells_without_a_result": 0, "barrier_standard_error_eV": 0.14, "barrier_standard_error_is": "from the 0.14 eV by which such a contact's cells usually scatter", "chemical_potentials_against_the_elements_eV": {"B": -0.48, "P": -0.48, "Ti": -1.32}, "cells": [{"contact_face": "(100)", "contact_strains_percent": [5.2, -0.5], "area_angstrom2": 29.0, "formula": "B44P28Ti24", "electron_barrier_eV": 1.34, "hole_barrier_eV": 0.6, "interface_energy_J_per_m2": 0.64, "k_mesh": [6, 6, 1], "largest_force_eV_per_angstrom": 0.05, "relaxation_settled": true, "thickest_mixed_layer_angstrom": 0.0, "contact_atoms": 44, "contact_atoms_over_3.6_angstrom_from_the_semiconductors": 32, "structure_from_the_learned_potential": {"lattice_angstrom": [[3.205, 4.532, 0.0], [-3.205, 4.532, 0.0], [-0.006, -3.263, 38.261]], "species": ["Ti", "Ti", "B", "B", "B", "B", "Ti", "Ti", "Ti", "Ti", "P", "P", "P", "P", "B", "B", "B", "B", "P", "P", "B", "P", "B", "P", "B", "P", "B", "P", "B", "P", "B", "P", "B", "P", "B", "P", "B", "P", "B", "P", "B", "P", "B", "P", "B", "P", "B", "P", "B", "P", "B", "P", "P", "P", "B", "B", "B", "B", "P", "P", "P", "P", "Ti", "Ti", "Ti", "Ti", "B", "B", "B", "B", "Ti", "Ti", "Ti", "Ti", "B", "B", "B", "B", "Ti", "Ti", "Ti", "Ti", "B", "B", "B", "B", "Ti", "Ti", "Ti", "Ti", "B", "B", "B", "B", "Ti", "Ti"], "cartesian_positions_angstrom": [[-1.595, 2.325, -14.167], [1.609, 2.325, -14.167], [1.609, 4.455, -13.248], [-1.596, 4.455, -13.248], [0.008, 3.56, -12.824], [0.008, 8.092, -12.824], [0.008, 5.769, -12.17], [0.008, 1.237, -12.17], [1.609, 3.485, -11.043], [-1.596, 3.485, -11.043], [1.608, 5.728, -10.371], [-1.597, 5.728, -10.371], [0.007, 3.394, -8.849], [0.007, 7.925, -8.85], [1.61, 6.788, -8.761], [-1.596, 6.788, -8.761], [0.006, 4.542, -7.24], [0.006, 0.01, -7.241], [-1.597, 5.659, -7.195], [1.608, 5.658, -7.196], [1.605, 2.267, -5.607], [0.002, 7.934, -5.621], [-1.601, 2.266, -5.608], [0.002, 3.401, -5.62], [0.0, 0.0, -4.006], [-1.602, 5.665, -4.006], [0.0, 4.532, -4.006], [1.602, 5.665, -4.006], [1.602, 2.266, -2.403], [0.0, 7.931, -2.403], [1.602, 6.798, -2.403], [0.0, 3.399, -2.403], [3.205, 4.532, -0.801], [-1.602, 5.665, -0.801], [0.0, 4.532, -0.801], [1.602, 5.665, -0.801], [1.602, 2.266, 0.801], [0.0, 7.931, 0.801], [-1.602, 2.266, 0.801], [0.0, 3.399, 0.801], [0.0, 0.0, 2.403], [-1.602, 5.665, 2.403], [0.0, 4.532, 2.403], [1.602, 5.665, 2.403], [1.602, 2.266, 4.006], [0.0, 7.931, 4.006], [1.602, 6.798, 4.006], [0.0, 3.399, 4.006], [-0.003, -0.002, 5.607], [-1.605, 5.664, 5.62], [-0.002, 4.53, 5.607], [1.6, 5.666, 5.62], [-0.004, 7.92, 7.194], [-0.004, 3.388, 7.194], [1.598, 2.27, 7.242], [-1.606, 2.271, 7.243], [-0.005, 9.048, 8.759], [-0.005, 4.516, 8.759], [-1.608, 5.653, 8.851], [1.597, 5.652, 8.852], [-0.003, 7.982, 10.367], [-0.003, 3.45, 10.367], [-0.006, 1.202, 11.029], [-0.006, 5.734, 11.029], [-1.605, 3.52, 12.168], [1.599, 3.52, 12.168], [-1.606, 5.725, 12.817], [1.598, 5.725, 12.817], [-0.004, 4.831, 13.252], [-0.004, 0.299, 13.252], [-0.003, 6.963, 14.169], [-0.003, 2.431, 14.169], [1.599, 4.714, 15.022], [-1.605, 4.714, 15.022], [1.6, 2.552, 15.926], [-1.605, 2.552, 15.926], [-0.003, 3.472, 16.284], [-0.003, 8.004, 16.284], [-0.003, 1.308, 17.178], [-0.003, 5.84, 17.178], [1.601, 3.576, 18.056], [-1.604, 3.576, 18.056], [-1.604, 5.734, 18.948], [1.6, 5.734, 18.948], [-0.001, 4.822, 19.311], [-0.001, 0.29, 19.311], [-0.0, 2.448, 20.206], [-0.0, 6.98, 20.206], [1.602, 4.716, 21.08], [-1.602, 4.716, 21.08], [1.602, 2.55, 21.977], [-1.602, 2.55, 21.977], [-0.001, 3.471, 22.335], [-0.001, 8.003, 22.335], [-0.0, 1.311, 23.238], [-0.0, 5.843, 23.238]]}, "structure_relaxed_in_r2scan": {"lattice_angstrom": [[3.205, 4.532, 0.0], [-3.205, 4.532, 0.0], [-0.006, -3.287, 38.301]], "species": ["Ti", "Ti", "B", "B", "B", "B", "Ti", "Ti", "Ti", "Ti", "P", "P", "P", "P", "B", "B", "B", "B", "P", "P", "B", "P", "B", "P", "B", "P", "B", "P", "B", "P", "B", "P", "B", "P", "B", "P", "B", "P", "B", "P", "B", "P", "B", "P", "B", "P", "B", "P", "B", "P", "B", "P", "P", "P", "B", "B", "B", "B", "P", "P", "P", "P", "Ti", "Ti", "Ti", "Ti", "B", "B", "B", "B", "Ti", "Ti", "Ti", "Ti", "B", "B", "B", "B", "Ti", "Ti", "Ti", "Ti", "B", "B", "B", "B", "Ti", "Ti", "Ti", "Ti", "B", "B", "B", "B", "Ti", "Ti"], "cartesian_positions_angstrom": [[-1.597, 2.347, -14.202], [1.607, 2.347, -14.202], [1.607, 4.483, -13.262], [-1.597, 4.483, -13.262], [0.005, 3.58, -12.848], [0.005, 8.112, -12.848], [0.005, 5.804, -12.179], [0.005, 1.272, -12.179], [1.606, 3.482, -11.036], [-1.598, 3.482, -11.036], [1.607, 5.723, -10.36], [-1.598, 5.723, -10.361], [0.003, 3.392, -8.846], [0.003, 7.924, -8.846], [1.606, 6.783, -8.748], [-1.599, 6.783, -8.748], [0.003, 4.535, -7.234], [0.002, 0.003, -7.234], [-1.6, 5.653, -7.187], [1.605, 5.653, -7.187], [1.604, 2.264, -5.604], [0.002, 7.928, -5.618], [-1.6, 2.264, -5.604], [0.002, 3.396, -5.618], [0.0, 0.0, -4.006], [-1.602, 5.665, -4.006], [0.0, 4.532, -4.006], [1.602, 5.665, -4.006], [1.602, 2.266, -2.403], [0.0, 7.931, -2.403], [1.602, 6.798, -2.403], [0.0, 3.399, -2.403], [3.205, 4.532, -0.801], [-1.602, 5.665, -0.801], [0.0, 4.532, -0.801], [1.602, 5.665, -0.801], [1.602, 2.266, 0.801], [0.0, 7.931, 0.801], [-1.602, 2.266, 0.801], [0.0, 3.399, 0.801], [0.0, 0.0, 2.403], [-1.602, 5.665, 2.403], [0.0, 4.532, 2.403], [1.602, 5.665, 2.403], [1.602, 2.266, 4.006], [0.0, 7.931, 4.006], [1.602, 6.798, 4.006], [0.0, 3.399, 4.006], [-0.001, -0.002, 5.602], [-1.603, 5.662, 5.617], [-0.001, 4.53, 5.602], [1.601, 5.661, 5.616], [-0.002, 7.918, 7.185], [-0.002, 3.386, 7.185], [1.601, 2.268, 7.232], [-1.604, 2.268, 7.231], [-0.002, 9.046, 8.744], [-0.001, 4.514, 8.744], [-1.604, 5.657, 8.843], [1.601, 5.657, 8.842], [-0.002, 7.977, 10.349], [-0.002, 3.445, 10.349], [-0.002, 1.198, 11.016], [-0.002, 5.73, 11.016], [-1.604, 3.534, 12.17], [1.6, 3.534, 12.17], [-1.604, 5.74, 12.837], [1.6, 5.74, 12.837], [-0.002, 4.838, 13.263], [-0.002, 0.306, 13.263], [-0.002, 6.982, 14.181], [-0.002, 2.45, 14.181], [1.601, 4.732, 15.029], [-1.604, 4.732, 15.029], [1.601, 2.56, 15.93], [-1.604, 2.56, 15.93], [-0.002, 3.488, 16.298], [-0.002, 8.02, 16.298], [-0.002, 1.311, 17.198], [-0.002, 5.843, 17.198], [1.601, 3.575, 18.053], [-1.604, 3.575, 18.053], [-1.604, 5.744, 18.957], [1.601, 5.744, 18.957], [-0.002, 4.824, 19.327], [-0.002, 0.292, 19.327], [-0.002, 2.462, 20.227], [-0.002, 6.994, 20.227], [1.601, 4.728, 21.087], [-1.604, 4.728, 21.087], [1.601, 2.551, 21.986], [-1.604, 2.551, 21.986], [-0.001, 3.478, 22.351], [-0.001, 8.01, 22.351], [-0.001, 1.31, 23.26], [-0.001, 5.842, 23.26]]}}], "notes_on_the_results": {"notes": ["the search could add or remove atoms at the chemical potentials given, as if from a reservoir, and the interface energy includes what that gained; had the two crystals been their only source, with pure elements left over, the same cells would give 1.71 J/m², or less if those elements reacted in turn"]}, "run_times": ["structure search with the learned potential PET-MAD, 3 runs (96 to 184 atoms): 561 to 792 s each on 16 vCPUs (AMD EPYC).", "r²SCAN relaxation in our DFT code (96 atoms): 103 s on 16 vCPUs (AMD EPYC).", "r²SCAN single point in our DFT code (96 atoms): 248 s on 16 vCPUs (AMD EPYC)."]}